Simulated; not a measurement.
{"formula": "BaSn(SO4)2", "space_group": "P-3", "property": "large polarons", "method": {"name": "r²SCAN, by Fröhlich's model and Feynman's solution of it, from the band masses, the Born charges and the vibrations at Γ", "program": "dft", "known_error": "In our tests on six simple semiconductors and halides, the electrons' coupling lay within 20% of the value that follows from measurements in five (listed by Devreese, arXiv:cond-mat/0004497) and was half of it in CuCl (whose measured phonon we took from memory), and holes, edges of d or f bands and compounds of Pb, Bi or Po weren't tested."}, "notes": ["The values leave out spin–orbit coupling.", "The remaining notes are on the crystal's structure and ground state.", "The gap in r²SCAN is typically 20 to 30% too narrow, by our tests."], "structure": {"cell": {"a": 5.154, "c": 8.264}, "sites": [["Ba", "1a", 0, 0, 0], ["Sn", "1b", 0, 0, 0.5], ["S", "2d", "1/3", "2/3", 0.2274], ["O", "2d", "1/3", "2/3", 0.0482], ["O", "6g", 0.0926, 0.3704, 0.2849]], "relaxed_in": "r²SCAN", "starting_structure": "a calculated one from the Alexandria database"}, "values": {"electron_frohlich_coupling": null, "electron_polaron_binding_meV": null, "electron_polaron_mass_m_e": null, "hole_frohlich_coupling": null, "hole_polaron_binding_meV": null, "hole_polaron_mass_m_e": null, "mean_longitudinal_polar_phonon_meV": null}, "ground_state": {"method": "r²SCAN", "program": "dft", "energy_above_hull_meV_per_atom": 91, "magnetic_order": "none"}, "notes_on_the_results": {"notes": ["A vibration at Γ is too near zero to tell whether the crystal would distort. It lies at 18i cm⁻¹, and its kinetic energy is 90% O. The model can't be solved with that vibration. ε∞, which doesn't depend on the vibrations, is 2.98."]}, "run_times": {"this_property": ["r²SCAN DFPT Γ-point phonons, permittivity and Born charges with their ground state (12 atoms, 48 k-points, further k-points of its own for the field's response): 27 s on 16 vCPUs (Intel Xeon).", "r²SCAN single point with band energies, 2 runs (12 atoms, 48 k-points): 11 s (bands at 393 k-points) and 13 s (bands at 189 k-points) on 16 vCPUs.", "Together these used 14 vCPU-minutes."]}}